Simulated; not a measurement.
{"formula": "NaNi4(CO3)3(OH)3·3H2O", "space_group": "P6_3", "property": "magnetic ground state among collinear orders", "method": {"name": "r²SCAN+U+rVV10 (U = 2.4 eV on Ni)", "program": "dft", "known_error": "On oxides and halides with a U in our tests, it told rightly whether a magnet has a net moment or is an antiferromagnet in 158 of 184, missed measured ordered moments by 0.3 μB on average, and gave an order to 10 of 11 that really have none. Its competing phases and elements may have used any of our builds. Put on one zero, their energies agreed within 0.13 meV per atom in nine of ten, but about one magnetic run in fifty ended in another state."}, "notes": ["The moments are spins alone, and a site's is that within a sphere whose radius is about 0.4 of its atom's shortest bond.", "A label such as Ni1 counts that element's sites, in the structure's order.", "In our tests on oxides of divalent Mn or Ni, the gap in r²SCAN with a U was mostly too narrow, by up to 1.8 eV."], "caution": "Some of these results are doubtful; see the notes after them.", "structure": {"cell": {"a": 10.269, "c": 6.051}, "sites": [["Na", "2a", 0, 0, -0.0108], ["Ni", "2b", "1/3", "2/3", 0.2281], ["Ni", "6c", 0.0024, 0.4878, 0.1165], ["H", "6c", 0.0288, 0.2399, 0.2111], ["H", "6c", 0.0825, 0.8044, 0.2358], ["H", "6c", 0.1628, 0.4437, 0.4334], ["C", "6c", 0.2175, 0.7817, 0.8586], ["O", "6c", 0.0859, 0.4216, 0.8578], ["O", "6c", 0.0925, 0.1966, 0.2413], ["O", "6c", 0.139, 0.5187, 0.381], ["O", "6c", 0.1368, 0.7343, 0.6851], ["O", "6c", 0.1823, 0.7019, 0.0369]], "relaxed_in": "r²SCAN+U+rVV10 (U = 2.4 eV on Ni)", "starting_structure": "a calculated one from the Materials Project"}, "values": {"magnetic_order": "antiferromagnetic", "kind_of_order_is_decided_in_this_method": true, "net_moment_μB_per_formula_unit": 0.0, "site_moments_μB": {"Ni1": [1.7, -1.7], "Ni2": [1.7, -1.7], "O5": [0.04, -0.04]}, "list_of_orders": [{"order": "the ground state's order (spins opposed in none of the Ni1–Ni2 pairs at 3.03 Å, all of the Ni2–Ni2 pairs at 3.04 Å and all of the Ni1–Ni2 pairs at 3.79 Å)", "energy_meV_per_magnetic_atom": -8.5}, {"order": "spins opposed in 1/6 of the Ni1–Ni2 pairs at 3.03 Å, 2/3 of the Ni2–Ni2 pairs at 3.04 Å and 5/6 of the Ni1–Ni2 pairs at 3.79 Å", "energy_meV_per_magnetic_atom": -6.5}, {"order": "spins opposed in 2/3 of the Ni1–Ni2 pairs at 3.03 Å, none of the Ni2–Ni2 pairs at 3.04 Å and 2/3 of the Ni1–Ni2 pairs at 3.79 Å", "energy_meV_per_magnetic_atom": -6.0}, {"order": "spins opposed in all of the Ni1–Ni2 pairs at 3.03 Å, none of the Ni2–Ni2 pairs at 3.04 Å and all of the Ni1–Ni2 pairs at 3.79 Å", "energy_meV_per_magnetic_atom": -5.3}, {"order": "parallel spins", "energy_meV_per_magnetic_atom": 0}]}, "ground_state": {"method": "r²SCAN+U+rVV10", "program": "dft", "energy_above_hull_meV_per_atom": 6}, "notes_on_the_results": {"notes": ["By their coarse meshes of k-points, the list's energies can be several meV off.", "Spins are parallel out to 3.02 Å, and opposed in all of the Ni2–Ni2 pairs at 3.04 Å and in all of the Ni1–Ni2 pairs at 3.80 Å. The pairs that O bridges at over 140° are Ni–O–Ni at 3.80 Å (140°), all opposed.", "This is the lowest state found from 30 collinear starts. The list's distances and energies, per Ni, are from rougher runs with fewer k-points, on the structure relaxed from parallel spins. With the two compared states relaxed and with the full k-points, this state lies 9.0 meV per Ni below parallel spins. The list leaves out further states, from −5.8 up."]}}